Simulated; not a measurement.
{"property": "capture of carriers at a defect's level", "host": "bulk hexagonal BN", "formula": "BN", "space_group": "P6_3/mmc", "defect": "N on a site of B", "symbol": "N_B", "level": "(+2/+1)", "series": ["Capture at the levels of N_B in bulk hexagonal BN", "Capture at the (+2/+1) level of N_B in bulk hexagonal BN, alone and with a neighbouring defect", "Capture at the (+2/+1) level of defects on a site of B in bulk hexagonal BN", "Capture at the (+2/+1) level of N on a cation's site, in several hosts"], "method": "Every value is calculated by DFT, and not measured, in our plane-wave PAW DFT code. Each is under its method's name: the screened hybrid HSE06; DD-r²SCAN, which is r²SCAN with a share of 1/ε∞ = 0.262 of unscreened exact exchange; the middle-range hybrid HISS; or plain r²SCAN, whose gap is too narrow. The cell has 168 sites, on the measured lattice (Wyckoff, Crystal Structures, volume 1, 1963), with one mean-value k-point and smooth cutoffs centred on 480 eV (HSE06 and HISS) and 510 eV (DD-r²SCAN and r²SCAN). Each charge's start came from a search of many sites, shapes and spins in r²SCAN and HSE06, on an earlier build. HSE06 relaxed those starts. To find two states that a downhill path joins, one charge's structure is then given the other charge and relaxed. Each method relaxed both states at those spins, and followed each along the line through the minima, with closed shells kept unpolarised. Lower electronic states were searched for at both minima's structures, and not at the other points. The points take a looser SCF tolerance than the default, which moved a test's energy by under 0.2 meV. Where the carrier leaves its orbital on the defect, the difference of the two curves is extended as a straight line. Levels have Kumagai and Oba's correction (Phys. Rev. B 89, 195205), and count from that method's own band edges. The ions beyond the cell are added, as a second vibration that a point charge displaces, to the relaxation energies, Huang–Rhys factors, light, barriers and cross-sections. Cross-sections follow Alkauskas, Yan and Van de Walle (Phys. Rev. B 90, 075202), on each method's anharmonic curves. All take HSE06's electron–phonon coupling with the bands within 26 meV of the edge, uncorrected for the cell's charge, and a point charge's Sommerfeld factor at HSE06's harmonic mean mass. That analysis is by our own code. There is no spin–orbit coupling, dispersion term, vibrational entropy or narrowing of the gap by vibrations.", "lab_check": {"result": "This kind missed most of the marks that were set before it was compared with measurements. Only its levels passed. The figures are HSE06's, mostly for Si, Ge and GaN, and no gate oxide or silicon nitride was checked.", "levels": "Passed in HSE06 and DD-r²SCAN, and missed in the other two. 55 of 57 were found, and missed by 0.13 eV on average (10% of the gap), and by up to 0.67. DD-r²SCAN's missed by 0.13, HISS's by 0.18 and r²SCAN's by 0.28. Differences within a host missed by 0.14 eV, which is 90% of their mean size, though those over 0.2 eV had the right sign in 93% of pairs. The only three in oxides (Ga₂O₃ and ZnO) were all about 0.4 eV too shallow (34 to 71% of their depth). HSE06's gaps of GaN and AlN are 8% too narrow, and the other hybrids' 5 to 16% too wide. Oxides' gaps may be further off.", "relaxation_energies": "Missed. 20 were too large by 0.17 eV on average (53% of the measured mean), as an offset and not a factor, and the other hybrids' were larger still. In GaN about 0.07 eV of that comes from how the measured ones are defined. Changes within a host were good to 28%, and those over 0.1 eV had the right sign in 96% of pairs. Ten phonon energies were 37% too low, largely as they leave out the ions beyond the cell.", "light": "Missed. All 16 energies were too low, by 0.45 eV on average (17%; DD-r²SCAN's missed by 12% and HISS's by 11%) and by up to 1.3 in ZnO, though changes over 0.2 eV within a host all had the right sign. Ten widths in GaN were within 11% on average, but their order was unreliable.", "cross_sections": "Missed badly. 30 of 44 got a value. The 16 that release under three times their relaxation energy were off by a median factor of 10, and by up to 10⁵. The other 14 were off by a median factor of about 6,000, and by up to 10¹⁰ or more, nearly all too low, as were all 7 at attractive centres.", "barriers": "Missed. The cross-sections' own had a value for only 11, which missed by 0.02 eV on average, or as much as their size. Of the 16 classical barriers on the curves, 8 were under 0.1 eV, and the rest were 0.12 to 2.3 eV. So a high barrier or a small cross-section here doesn't show that the real capture is slow."}, "known_error": "A random sample, of 69 levels of 25 defects, was repeated in HSE06 in a cell about twice as large, at one k-point. In gaps over 2 eV the levels moved by 0.3% of the gap on average, the relaxation energies by 1.5% of their mean and the barriers by 5% of theirs. In narrower gaps those were 1.3%, 7% and 27%, the last mostly in a few cases. Cross-sections typically moved under twofold, but at worst by over 10⁵ (in Ge). By the later, fuller set of those repeats, about one in nine distances between the minima, and one in seven Huang–Rhys factors, moved by 10% or more. Searching 26 crossings in all coordinates changed their barriers by about 20% of their mean, and lowered 5 by over 0.1 eV. In a small cell, VASP's HSE06 repeated 172 sums of the two relaxation energies to 0.3% of their mean in the wider gaps, and to 0.5% in the narrower. In one more it ended in another electronic state, and was 55% higher. A barrier that rests on an extended curve is rough. Searching 61 defects again, with three times the random moves, found a lower state at 7 of their 183 stable charges (4%).", "definitions": "Q is the mass-weighted distance along the straight line from the higher charge's minimum (x = 0) to the lower's (x = 1). A charge's relaxation energy is its energy at the other's structure above its own minimum. Its phonon energy is from the cell's curvature along Q about that minimum, and its Huang–Rhys factor counts the phonons in its relaxation. A barrier on the curves is the least classical energy at which the two states meet, with the carrier at its band's edge. Tunnelling or a crossing off the line can make a real activation energy far lower, and a repulsive centre's field adds to it. Marcus's is (released − λ)²/4λ, for the mean relaxation energy λ, where the two are within twofold. A capture is inverted if it releases more than the final charge's relaxation energy. Light's energies are vertical ones, between the level and that band's edge. They're given where they lie in the gap and both charges keep the carrier on the defect, and don't show that it glows. A width is at half height, for a Gaussian. It takes one vibration along the line for all those in the cell, and so is narrower than they would give wherever soft and stiff ones both take part. A cross-section is for direct capture by many phonons alone, into one final structure, and is the coefficient over √(3kT/m), with the density-of-states mass. It leaves out capture through excited or hydrogen-like states, other vibrations, Auger capture and light, so a real one can be far larger. The carrier is taken to be in its band, though many oxides trap holes by themselves. A host's atom between the sites, with an empty site beside it, has sometimes just swung aside by about 1 Å, with its bonds whole. A small v is a vacancy.", "notes_with_values_in_HSE06_unless_they_name_another_method": ["Some of these results are doubtful; see the notes after them."], "band_gap_eV": {"HSE06": 5.54, "DD-r²SCAN": 6.74, "HISS": 6.26, "r²SCAN": 4.79}, "level_above_valence_band_eV": {"HSE06": 0.23, "DD-r²SCAN": 0.65, "HISS": 0.39, "r²SCAN": -0.1}, "distance_between_the_minima_u½Å": {"HSE06": 0.46, "DD-r²SCAN": 0.49, "HISS": 0.5, "r²SCAN": 0.42}, "longest_move_of_an_atom_Å": {"HSE06": 0.05, "DD-r²SCAN": 0.05, "HISS": 0.05, "r²SCAN": 0.04}, "part_of_each_relaxation_energy_from_ions_beyond_the_cell_eV": 0.12, "states": [{"charge": 2, "net_spin_μB": 0, "structure_in_HSE06": "One N lies on a 3-fold site of B, with 3 N at 1.34 Å.", "relaxation_energy_eV": {"HSE06": 0.45, "DD-r²SCAN": 0.51, "HISS": 0.53, "r²SCAN": 0.37}, "phonon_energy_meV": {"HSE06": 117, "DD-r²SCAN": 117, "HISS": 119, "r²SCAN": 111}, "Huang_Rhys_factor": {"HSE06": 3.5, "DD-r²SCAN": 3.9, "HISS": 4.1, "r²SCAN": 2.9}}, {"charge": 1, "net_spin_μB": 1, "structure_in_HSE06": "One N lies on a 3-fold site of B, with 3 N at 1.38 Å.", "relaxation_energy_eV": {"HSE06": 0.49, "DD-r²SCAN": 0.54, "HISS": 0.57, "r²SCAN": 0.42}, "phonon_energy_meV": {"HSE06": 121, "DD-r²SCAN": 120, "HISS": 122, "r²SCAN": 118}, "Huang_Rhys_factor": {"HSE06": 3.7, "DD-r²SCAN": 4.2, "HISS": 4.3, "r²SCAN": 3.2}}], "electron_capture": {"reaction": "N_B(+2) + e⁻ → N_B(+1)", "centre": "attractive", "energy_released_eV": {"HSE06": 5.32, "DD-r²SCAN": 6.09, "HISS": 5.86, "r²SCAN": 4.89}, "barrier_on_the_curves_eV": {"HSE06": "over 2.5", "DD-r²SCAN": "over 2.5", "HISS": "over 2.5", "r²SCAN": "over 2.5"}, "Marcus's_barrier_eV": {"HSE06": "over 2.5", "DD-r²SCAN": "over 2.5", "HISS": "over 2.5", "r²SCAN": "over 2.5"}, "emitted_light_eV": {"HSE06": 4.83, "DD-r²SCAN": 5.54, "HISS": 5.3, "r²SCAN": 4.47}, "its_width_at_0_K_eV": {"HSE06": 0.62, "DD-r²SCAN": 0.65, "HISS": 0.66, "r²SCAN": 0.58}, "absorbed_light_that_frees_the_carrier_eV": {"DD-r²SCAN": 6.59}, "doubts_on_the_cross_section": "In HSE06 the capture releases over three times its relaxation energy, where one vibration gives far too little, and other routes usually take over. An attractive centre often captures much faster through its hydrogen-like states.", "direct_multiphonon_cross_section_at_300_K_cm²": {"HSE06": "under 1e-24", "DD-r²SCAN": "under 1e-24", "HISS": "under 1e-24", "r²SCAN": "under 1e-24"}, "in_HSE06": {"coupling_eV_per_u½Å": 0.031, "coupling_taken_at": "N_B(+1)", "Sommerfeld_factor_at_300_K": 50.0}}, "hole_capture": {"reaction": "N_B(+1) + h⁺ → N_B(+2)", "centre": "repulsive", "energy_released_eV": {"HSE06": 0.23, "DD-r²SCAN": 0.65, "HISS": 0.39, "r²SCAN": -0.1}, "barrier_on_the_curves_eV": {"HSE06": 0.03, "DD-r²SCAN": 0.01, "HISS": 0.01}, "Marcus's_barrier_eV": {"HSE06": 0.03, "DD-r²SCAN": 0.01, "HISS": 0.01, "r²SCAN": 0.16}, "emitted_light_eV": {"DD-r²SCAN": 0.14}, "absorbed_light_that_frees_the_carrier_eV": {"HSE06": 0.71, "DD-r²SCAN": 1.19, "HISS": 0.96, "r²SCAN": 0.31}, "doubts_on_the_cross_section": "A point charge overstates the repulsion of so heavy or weakly screened a carrier.", "direct_multiphonon_cross_section_at_300_K_cm²": {"HSE06": 7.1e-22, "DD-r²SCAN": 1.4e-21, "HISS": 1.2e-21, "r²SCAN": 1.2e-23}, "its_range_among_the_hybrids_in_decades": 0.3, "in_HSE06": {"coupling_eV_per_u½Å": 0.048, "coupling_taken_at": "N_B(+2)", "Sommerfeld_factor_at_300_K": 8.9e-07, "coefficient_at_300_K_cm³_per_s": 5.3e-15, "cross_section_cm²": {"150 K": 1.1e-23, "450 K": 4.9e-21}, "its_activation_energy_near_300_K_eV": 0.13}}, "agreement_between_methods": {"the_level_lies": {"in the gap's lower half": "HSE06, DD-r²SCAN and HISS", "outside the gap": "r²SCAN"}, "the_lower_barrier_on_the_curves_is": {"the hole's": "HSE06, DD-r²SCAN, HISS and r²SCAN"}, "the_electron's_capture_is": {"inverted": "HSE06, DD-r²SCAN, HISS and r²SCAN"}, "the_hole's_capture_is": {"not inverted": "HSE06, HISS and r²SCAN", "inverted": "DD-r²SCAN"}, "range_of_λ_among_the_hybrids_as_percent_of_its_mean": 16}, "atoms_in_HSE06": {"orbital_that_takes_the_carrier": "By Löwdin's projections at x = 0.5 and one k-point, which can make like atoms differ, it has 33% on N1 (mostly p), 13% on N4 (mostly p), 13% on N2 (mostly p) and 13% on N3 (mostly p), and 3% on the half of the atoms that is furthest from the defect.", "bonds_and_near_distances_that_change_most_Å_from_+2_to_+1": ["B1–N2 1.529 → 1.484", "B2–N3 1.529 → 1.483", "N2–B4 1.529 → 1.483", "B3–N3 1.529 → 1.483", "N2–N1 1.335 → 1.380", "N3–N1 1.335 → 1.380"], "columns": "atom | place at x = 0, in Å from the defect's middle | move to x = 1, in Å | moments at x = 0 and 1, in μB | Bader charges likewise", "nearest_atoms": ["N1 | 0.00 0.00 0.00 | 0.00 0.00 0.00 | 0.00 0.41 | 0.14 0.06", "N2 | 1.16 0.67 0.00 | 0.04 0.02 0.00 | 0.00 0.12 | -1.12 -1.31", "N3 | -1.16 0.67 0.00 | -0.04 0.02 0.00 | 0.00 0.12 | -1.12 -1.31", "N4 | 0.00 -1.34 0.00 | 0.00 -0.05 0.00 | 0.00 0.12 | -1.13 -1.31", "B1 | 2.51 -0.04 0.00 | -0.02 0.01 0.00 | 0.00 0.02 | 2.28 2.28", "B2 | -2.51 -0.04 0.00 | 0.02 0.01 0.00 | 0.00 0.02 | 2.28 2.28", "B3 | -1.22 2.19 0.00 | 0.00 -0.02 0.00 | 0.00 0.01 | 2.28 2.29", "B4 | 1.22 2.19 0.00 | 0.00 -0.02 0.00 | 0.00 0.01 | 2.28 2.29"]}, "curves_in_HSE06": {"columns": "x | Q in u½Å | the cell's energy in eV above its own minimum, of N_B(+2) | of N_B(+1). Brackets mark a point that the curve leaves out, as one charge's electrons are changing their state there or before it, and a dash one that wasn't obtained.", "points": ["-2.63 | -1.21 | 2.614 | 5.022", "-1.96 | -0.90 | 1.411 | 3.297", "-1.30 | -0.60 | 0.609 | 1.978", "-0.64 | -0.29 | 0.145 | 0.998", "0.00 | 0.00 | 0.000 | 0.367", "0.25 | 0.11 | 0.021 | 0.206", "0.50 | 0.23 | 0.084 | 0.091", "0.75 | 0.34 | 0.188 | 0.023", "1.00 | 0.46 | 0.332 | 0.000", "1.62 | 0.74 | 0.851 | 0.139", "2.28 | 1.05 | 1.661 | 0.600", "2.96 | 1.36 | (2.732) | 1.401", "3.67 | 1.68 | (4.106) | 2.602"]}, "host_crystal": {"primitive_cell_Å": ["2.5040 0.0000 0.0000", "-1.2520 2.1685 0.0000", "0.0000 0.0000 6.6610"], "supercell_matrix": [[-2, 3, -1], [-2, 3, 1], [5, 3, -1]], "nearest_image_Å": 12.8, "means_over_directions_in_r²SCAN": {"optical_permittivity": 3.82, "static_permittivity": 5.16, "mean_longitudinal_optical_phonon_meV": 189}, "masses_of_one_band_and_valley_in_HSE06": {"electron": {"density_of_states": 1.2, "harmonic_mean": 0.63}, "hole": {"density_of_states": 2.4, "harmonic_mean": 1.3}}}, "notes_on_the_results": {"notes_with_values_in_HSE06_unless_they_name_another_method": ["In r²SCAN the level lies outside the gap, so one of the two charges would give up its carrier to a band."]}, "run_times": ["HSE06 relaxation and search for lower electronic states in our DFT code, 3 runs (168 atoms): 15 to 16 s each on one H100.", "HSE06 in our DFT code: both charges' relaxations, the points of both curves, and the searches for lower electronic states (168 atoms): 105 s on one H100.", "HSE06 relaxation of the perfect supercell, and band edges in the primitive cell, in our DFT code (168 atoms): 11 s on one H200.", "HSE06 electron–phonon couplings with the band edges in our DFT code (168 atoms): 157 s on one H100.", "DD-r²SCAN in our DFT code: both charges' relaxations, the points of both curves, and the searches for lower electronic states (168 atoms): 129 s on one H100.", "DD-r²SCAN relaxation of the perfect supercell, and band edges in the primitive cell, in our DFT code (168 atoms): 18 s on one H200.", "HISS in our DFT code: both charges' relaxations, the points of both curves, and the searches for lower electronic states (168 atoms): 135 s on one H100.", "HISS relaxation of the perfect supercell, and band edges in the primitive cell, in our DFT code (168 atoms): 29 s on one H100.", "r²SCAN in our DFT code: both charges' relaxations, the points of both curves, and the searches for lower electronic states (168 atoms): 405 s on 32 vCPUs (AMD EPYC 9755).", "r²SCAN relaxation of the perfect supercell, and band edges in the primitive cell, in our DFT code (168 atoms): 11 s on 32 vCPUs (AMD EPYC)."]}